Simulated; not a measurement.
{"formula": "HgIn2S4", "space_group": "Fd-3m", "property": "the gap in a hybrid whose exact exchange follows the crystal's screening at every distance", "method": {"name": "a range-separated dielectric-dependent hybrid, starting from the crystal as relaxed in r²SCAN", "program": "dft", "run_in": "DD-RSH-CAM with spin–orbit coupling", "in_general": "DD-RSH-CAM (Chen et al., 2018, Phys. Rev. Materials 2, 073803) has full exact exchange at short range, and at long range a share 1/ε∞, by r²SCAN. Elements beyond Ni bring spin–orbit coupling, except beside some lanthanides. Zero-point motion is omitted. On 37 semiconductors without O or Cu, at measured cells, its mean error was 0.16 eV, and plain HSE06's 0.22. Many oxides' gaps are 0.5 to 1 eV too wide. The DFT code gives the permittivity, the screening and the levels. Our own scripts fit the range, and find the band edges, taking levels between the k-mesh's points from a like hybrid of shorter range."}, "notes": ["The DFT code calculated the crystal as relaxed in r²SCAN, with no atom moved, and made its orbitals self-consistent in the dielectric-dependent hybrid DD-RSH-CAM. Here its share of exact exchange falls from 100% at short range to 13.0% at long range, and the rest is PBE's. The share is half way down when two electrons are 0.38 Å apart.", "The share at long range is the inverse of the electronic permittivity, which by perturbation theory in r²SCAN is 7.70."], "values": {"band_gap_by_DD-RSH-CAM_in_eV": 1.67, "excess_of_the_least_direct_gap_over_the_band_gap_by_DD-RSH-CAM_in_eV": 0.22, "electronic_permittivity_by_r²SCAN": 7.7, "inverse_range_of_the_screening_in_Å⁻¹": 1.25}, "structure": {"origin_choice": 2, "cell": {"a": 10.943}, "sites": [["Hg", "8a", 0.125, 0.125, 0.125], ["In", "16d", 0.5, 0.5, 0.5], ["S", "32e", 0.2601, 0.2601, 0.2601]], "relaxed_in": "r²SCAN", "starting_structure": "a measured one from the Crystallography Open Database"}, "notes_on_the_results": {"notes": ["The inverse range, μ = 1.25 Å⁻¹, is fitted to the screening, as calculated at 1362 wavevectors in the random-phase approximation on r²SCAN's bands.", "Band gap in DD-RSH-CAM, with spin–orbit coupling: 1.67 eV, indirect, from a point near k = (0.56, 0.56, 0) to Γ. The least direct gap is 1.90 eV, at Γ. Without the coupling the band gap is 1.68 eV. The change that the coupling makes was found on a coarser k-mesh. Here k is in the reciprocal axes of the conventional cell."]}, "run_times": {"this_calculation": ["r²SCAN DFPT permittivity and Born charges with their ground state (14 atoms, 4×4×4 k-mesh, 7×7×7 k-mesh for the density and further k-points of its own for the field's response): 56 s on 16 vCPUs (Intel Xeon).", "RPA@r²SCAN dielectric matrix at one q-point with its ground state (14 atoms, 1 k-point, 1,367 empty bands, 150 eV screening cutoff): 23 s on 16 vCPUs (Intel Xeon).", "DD-RSH-CAM single point, 2 runs (14 atoms): 30 s (3×3×3 k-mesh) and 33 s (4×4×4 k-mesh) on 16 vCPUs.", "DD-RSH-CAM's screened stand-in single point with band energies, 2 runs (14 atoms): 56 s (4×4×4 k-mesh, bands at 1 k-point) and 60 s (3×3×3 k-mesh, bands at 4 k-points) on 16 vCPUs (Intel Xeon).", "r²SCAN+SOC single point with band energies (14 atoms, 4×4×4 k-mesh, with a search for the band edges over many further k-points): 10 s on 16 vCPUs (AMD EPYC).", "DD-RSH-CAM+SOC single point (14 atoms, 3×3×3 k-mesh): 2.4 min on 16 vCPUs (Intel Xeon).", "DD-RSH-CAM's screened stand-in+SOC single point with band energies (14 atoms, 3×3×3 k-mesh, bands at 2 k-points): 2.6 min on 32 vCPUs (Intel Xeon).", "Together these used 3.2 vCPU-hours."]}}